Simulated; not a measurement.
{"formula": "C14H11BrN2O4", "space_group": "P-1", "property": "electric field gradients and quadrupole couplings", "method": {"name": "r²SCAN+rVV10", "program": "dft", "known_error": "In our tests on 74 crystals, 83 quadrupole couplings of various elements lay typically 10% from the measured ones, and within 25% four times in five, though small ones can be far off."}, "notes": ["The gradients are for atoms at rest. Vzz is the tensor's principal value of largest size. A coupling is the size of eQVzz/h, for the isotope's tabulated quadrupole moment Q (Stone, IAEA, INDC(NDS)-0833, 2021). A site's number counts its element's sites in the structure's order.", "Our tests had no ²H, and no ¹⁴N in a molecule. Where water or a CH₃, NH₃ or NH₄ group turns, a measured coupling is an average, and can be far smaller."], "caution": "Some of these results are doubtful; see the notes after them.", "structure": {"cell": {"a": 5.999, "b": 7.595, "c": 14.105, "alpha": 91.1, "beta": 85.85, "gamma": 78.97}, "sites": [["C", "2i", 0.0167, 0.0899, 0.1087], ["C", "2i", 0.0409, 0.3569, 0.3444], ["C", "2i", 0.0535, 0.4318, 0.2559], ["C", "2i", 0.1097, 0.0399, 0.7162], ["C", "2i", 0.1148, 0.9093, 0.2446], ["C", "2i", 0.1366, 0.4593, 0.7767], ["C", "2i", 0.1676, 0.6135, 0.601], ["C", "2i", 0.1765, 0.9772, 0.1573], ["C", "2i", 0.2073, 0.869, 0.8525], ["C", "2i", 0.2327, 0.1833, 0.4628], ["C", "2i", 0.2727, 0.9304, 0.7646], ["C", "2i", 0.276, 0.7851, 0.2997], ["C", "2i", 0.3477, 0.42, 0.721], ["C", "2i", 0.3566, 0.5036, 0.6337], ["H", "2i", 0.0663, 0.1457, 0.042], ["H", "2i", 0.1418, 0.0715, 0.4638], ["H", "2i", 0.1554, 0.0906, 0.6477], ["H", "2i", 0.1543, 0.285, 0.5172], ["H", "2i", 0.1851, 0.6752, 0.5329], ["H", "2i", 0.2117, 0.4058, 0.2115], ["H", "2i", 0.3505, 0.9469, 0.1258], ["H", "2i", 0.4105, 0.1355, 0.476], ["H", "2i", 0.447, 0.892, 0.7343], ["H", "2i", 0.4878, 0.7236, 0.1777], ["H", "2i", 0.5169, 0.481, 0.5912], ["O", "2i", 0.0872, 0.5745, 0.0877], ["O", "2i", 0.2373, 0.258, 0.3709], ["O", "2i", 0.2371, 0.7664, 0.3853], ["O", "2i", 0.2649, 0.292, 0.9055], ["N", "2i", 0.1023, 0.3883, 0.8705], ["N", "2i", 0.4656, 0.6944, 0.2472], ["Br", "2i", 0.4306, 0.7264, 0.9214]], "relaxed_in": "r²SCAN+rVV10", "starting_structure": "a measured one from the Crystallography Open Database"}, "values": {"sites": {"C1": {"Vzz_1e21_V_per_m2": 2.82, "asymmetry": 0.26}, "C2": {"Vzz_1e21_V_per_m2": -3.32, "asymmetry": 0.16}, "C3": {"Vzz_1e21_V_per_m2": 2.51, "asymmetry": 0.35}, "C4": {"Vzz_1e21_V_per_m2": 3.09, "asymmetry": 0.07}, "C5": {"Vzz_1e21_V_per_m2": 2.02, "asymmetry": 0.64}, "C6": {"Vzz_1e21_V_per_m2": 2.72, "asymmetry": 0.78}, "C7": {"Vzz_1e21_V_per_m2": 2.8, "asymmetry": 0.24}, "C8": {"Vzz_1e21_V_per_m2": 3.03, "asymmetry": 0.06}, "C9": {"Vzz_1e21_V_per_m2": -3.57, "asymmetry": 0.39}, "C10": {"Vzz_1e21_V_per_m2": 4.62, "asymmetry": 0.02}, "C11": {"Vzz_1e21_V_per_m2": 2.64, "asymmetry": 0.23}, "C12": {"Vzz_1e21_V_per_m2": 3.12, "asymmetry": 0.73}, "C13": {"Vzz_1e21_V_per_m2": -2.34, "asymmetry": 0.1}, "C14": {"Vzz_1e21_V_per_m2": 2.59, "asymmetry": 0.45}, "H1": {"Vzz_1e21_V_per_m2": 2.77, "asymmetry": 0.06, "isotope": "2H", "quadrupole_coupling_size_MHz": 0.192, "highest_NQR_line_MHz": 0.147}, "H2": {"Vzz_1e21_V_per_m2": 2.66, "asymmetry": 0.1, "isotope": "2H", "quadrupole_coupling_size_MHz": 0.184, "highest_NQR_line_MHz": 0.142}, "H3": {"Vzz_1e21_V_per_m2": 2.9, "asymmetry": 0.04, "isotope": "2H", "quadrupole_coupling_size_MHz": 0.2, "highest_NQR_line_MHz": 0.153}, "H4": {"Vzz_1e21_V_per_m2": 2.67, "asymmetry": 0.1, "isotope": "2H", "quadrupole_coupling_size_MHz": 0.185, "highest_NQR_line_MHz": 0.143}, "H5": {"Vzz_1e21_V_per_m2": 2.73, "asymmetry": 0.08, "isotope": "2H", "quadrupole_coupling_size_MHz": 0.189, "highest_NQR_line_MHz": 0.145}, "H6": {"Vzz_1e21_V_per_m2": 2.82, "asymmetry": 0.05, "isotope": "2H", "quadrupole_coupling_size_MHz": 0.195, "highest_NQR_line_MHz": 0.149}, "H7": {"Vzz_1e21_V_per_m2": 2.82, "asymmetry": 0.08, "isotope": "2H", "quadrupole_coupling_size_MHz": 0.195, "highest_NQR_line_MHz": 0.15}, "H8": {"Vzz_1e21_V_per_m2": 2.77, "asymmetry": 0.1, "isotope": "2H", "quadrupole_coupling_size_MHz": 0.192, "highest_NQR_line_MHz": 0.148}, "H9": {"Vzz_1e21_V_per_m2": 2.79, "asymmetry": 0.08, "isotope": "2H", "quadrupole_coupling_size_MHz": 0.193, "highest_NQR_line_MHz": 0.148}, "H10": {"Vzz_1e21_V_per_m2": 3.23, "asymmetry": 0.19, "isotope": "2H", "quadrupole_coupling_size_MHz": 0.224, "highest_NQR_line_MHz": 0.179}, "H11": {"Vzz_1e21_V_per_m2": 2.9, "asymmetry": 0.07, "isotope": "2H", "quadrupole_coupling_size_MHz": 0.201, "highest_NQR_line_MHz": 0.154}, "O1": {"Vzz_1e21_V_per_m2": -22.2, "asymmetry": 0.65, "isotope": "17O", "quadrupole_coupling_size_MHz": 13.8, "highest_NQR_line_MHz": 3.86}, "O2": {"Vzz_1e21_V_per_m2": 17.4, "asymmetry": 0.71, "isotope": "17O", "quadrupole_coupling_size_MHz": 10.8, "highest_NQR_line_MHz": 2.99}, "O3": {"Vzz_1e21_V_per_m2": -15.5, "asymmetry": 0.17, "isotope": "17O", "quadrupole_coupling_size_MHz": 9.62, "highest_NQR_line_MHz": 2.87}, "O4": {"Vzz_1e21_V_per_m2": -21.1, "asymmetry": 0.84, "isotope": "17O", "quadrupole_coupling_size_MHz": 13.1, "highest_NQR_line_MHz": 3.55}, "N1": {"Vzz_1e21_V_per_m2": -1.99, "asymmetry": 0.37, "isotope": "14N", "quadrupole_coupling_size_MHz": 0.984, "highest_NQR_line_MHz": 0.83}, "N2": {"Vzz_1e21_V_per_m2": -6.32, "asymmetry": 0.64, "isotope": "14N", "quadrupole_coupling_size_MHz": 3.12, "highest_NQR_line_MHz": 2.84}, "Br": {"Vzz_1e21_V_per_m2": 74.3, "asymmetry": 0.16, "Vzz_axis": "towards a neighbouring C", "isotope": "79Br", "quadrupole_coupling_size_MHz": 555, "highest_NQR_line_MHz": 279}}}, "ground_state": {"method": "r²SCAN+rVV10", "program": "dft", "energy_above_hull_meV_per_atom": 369, "magnetic_order": "none"}, "notes_on_the_results": {"notes": ["By Löwdin's projections, Br's p orbital along the axis of Vzz holds 1.19 electrons, and the two across it 1.93 each on average. These counts move charge from anions to cations, so they compare only between sites with like neighbours, and to about 0.03 electron. In our tests such counts followed large changes of a gradient, but not always those of about 10%.", "Where the asymmetry is near 1, Vzz's sign and axis say little.", "The remaining notes are on the crystal's structure and ground state.", "In our tests on crystals of molecules, so narrow a gap in r²SCAN+rVV10 was typically 25 to 40% narrower than HSE06's, which may itself be too narrow."]}, "run_times": {"this_property": ["r²SCAN+rVV10 single point with electric field gradients (64 atoms, 80 k-points): 46 s on 16 vCPUs (Intel Xeon).", "r²SCAN+rVV10 single point (64 atoms, 80 k-points): 70 s on 16 vCPUs (Intel Xeon).", "Together these used 31 vCPU-minutes."]}}